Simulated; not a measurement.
{"formula": "Ga4SnS7", "space_group": "Pc", "property": "band gap", "method": {"name": "HSE06, without phonons or spin–orbit coupling, but for the values that name the coupling", "program": "dft", "known_error": "In our tests on 150 semiconductors to which it gave 1 to 4 eV, HSE06 missed the measured gap by 0.3 eV on average, and was up to about 1 eV too narrow in ionic ones."}, "notes": ["The change that spin–orbit coupling makes to the gap is from HSE06 made self-consistent with it.", "Coordinates of k are in the reciprocal axes of the conventional cell."], "values": {"band_gap_eV": 3.24, "gap_type": "indirect", "valence_top_at": "zone-boundary point k = (0.5, 0, 0)", "conduction_bottom_at": "Γ", "least_direct_gap_eV": 3.45, "least_direct_gap_at": "Γ", "band_gap_with_spin_orbit_eV": 3.24, "least_direct_gap_with_spin_orbit_eV": 3.45}, "measured": ["Measured: band gap 3.1 eV.", "Measured: band gap 3.1 eV (monoclinic)."], "structure": {"cell": {"a": 7.31, "b": 6.42, "c": 12.515, "beta": 106.36}, "sites": [["Ga", "2a", 0, 0.0605, 0], ["Ga", "2a", 0.2491, 0.4251, 0.508], ["Ga", "2a", 0.3703, 0.2469, 0.2424], ["Ga", "2a", 0.5044, 0.0726, 0.0022], ["Sn", "2a", 0.8489, 0.3677, 0.1984], ["S", "2a", 0.0916, 0.0642, 0.1915], ["S", "2a", 0.2163, 0.2435, 0.9294], ["S", "2a", 0.3629, 0.4198, 0.6924], ["S", "2a", 0.4771, 0.2628, 0.4367], ["S", "2a", 0.6029, 0.0608, 0.1935], ["S", "2a", 0.7325, 0.2586, 0.9565], ["S", "2a", 0.9626, 0.2702, 0.4358]], "relaxed_in": "r²SCAN", "starting_structure": "a measured one from the Crystallography Open Database"}, "ground_state": {"method": "r²SCAN", "program": "dft", "energy_above_hull_meV_per_atom": 0, "band_gap_eV": 2.7, "band_gap_with_spin_orbit_eV": 2.7, "magnetic_order": "none"}, "run_times": {"this_property": ["HSE06 single point with band energies (24 atoms, 24 k-points, bands at 2 k-points): 44 s on 32 vCPUs (AMD EPYC).", "HSE06 single point with band energies (24 atoms, 9 k-points, bands at 1 k-point): 30 s on 16 vCPUs (AMD EPYC).", "HSE06+SOC single point with band energies (24 atoms, 9 k-points, bands at 1 k-point): 2.2 min on 32 vCPUs (AMD EPYC).", "Together these used 1.7 vCPU-hours."]}}